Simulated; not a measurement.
{"formula": "Pb4MnSb6S14", "space_group": "P2_1/c", "property": "Bader charges", "method": {"name": "r²SCAN, with Bader's analysis of the density", "program": "our DFT code", "known_error": "In our tests on over 100 crystals, our DFT code's and VASP's mean charges of an element differed by 0.01 e in the median, and by about 0.3 e at most, in perchlorates, where our DFT code's match a calculation with all the electrons."}, "notes": ["Sites are numbered by element in the order of the structure's list, and are given only where an element's atoms differ by 0.05 e or more.", "A Bader charge is not an oxidation state: in a salt it's usually smaller, and in an alloy it also counts how the atoms share the space.", "Our own script averages the atoms' charges, and gives any maximum of the density on a bond between two like atoms of a non-metal or metalloid to those atoms.", "The values leave out spin–orbit coupling.", "The remaining notes are on the crystal's structure and ground state.", "r²SCAN can choose the wrong magnetic order, or give one to a crystal that really has none."], "caution": "The crystal's structure or ground state is in some doubt; see the notes after the results.", "structure": {"cell": {"a": 4.1, "b": 19.448, "c": 15.865, "beta": 92.52}, "sites": [["Pb", "4e", 0.0498, 0.1409, 0.1836], ["Pb", "4e", 0.0852, 0.2459, 0.4217], ["Mn", "2a", 0, 0, 0], ["Sb", "4e", 0.3336, 0.6614, 0.877], ["Sb", "4e", 0.3472, 0.5555, 0.1044], ["Sb", "4e", 0.3868, 0.0577, 0.8143], ["S", "4e", 0.016, 0.6028, 0.5879], ["S", "4e", 0.0388, 0.0085, 0.2871], ["S", "4e", 0.0699, 0.1067, 0.4992], ["S", "4e", 0.1218, 0.2033, 0.7156], ["S", "4e", 0.3926, 0.7297, 0.4542], ["S", "4e", 0.4257, 0.6625, 0.1856], ["S", "4e", 0.4665, 0.5455, 0.4032]], "relaxed_in": "r²SCAN", "starting_structure": "a measured one from the Crystallography Open Database"}, "values": {"mean_charges_e": {"Pb": 1.13, "Mn": 1.28, "Sb": 1.24, "S": -0.94}, "charges_of_unlike_sites_e": {"S1": -0.96, "S2": -0.93, "S3": -0.93, "S4": -0.91, "S5": -0.92, "S6": -0.95, "S7": -1.01}, "mean_basin_volumes_Å3": {"Pb": 24.5, "Mn": 12.0, "Sb": 23.1, "S": 27.4}}, "ground_state": {"method": "r²SCAN", "program": "our DFT code", "energy_above_hull_meV_per_atom": 3, "magnetic_order": "antiferromagnetic"}, "notes_on_the_results": {"notes": ["The remaining notes are on the crystal's structure and ground state.", "Without a U, the gap in r²SCAN of a compound with moments on an open d shell can be several times too narrow."]}, "run_times": {"this_property": ["Our DFT code, r²SCAN single point with Bader charges (100 atoms, 16 k-points, spin-polarised): 15 min on 16 vCPUs (AMD EPYC)."]}}